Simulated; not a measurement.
{"formula": "AgIn3", "space_group": "R-3m", "property": "orbital make-up of the electronic states", "method": {"name": "r²SCAN, with Löwdin's projections of the states", "program": "our DFT code", "known_error": "In our tests on 61 crystals, our DFT code and VASP agreed within 0.05 eV on a centre and 1 point on a share nine times in ten, but another choice of orbitals often changes a share by 10 to 60% of itself, and typically moves a centre by 0.1 eV, or by 0.3 for an early metal's d and 0.7 for a metal's p."}, "notes": ["Our DFT code projects the states on free atoms' orbitals, made orthogonal by Löwdin's method, and our own script averages over energy, so counts and shares are approximate.", "A shell's centre is the mean energy of the middle 80% of its filled states, over all its element's atoms, and its marks are the means around their 10% and 90% points. Its count includes its share of the bonds, so a formally empty shell has one too.", "Energies are from the Fermi level, and states are counted down to −12 eV, or −17 for In 5s and In 5p. A shell may have gaps between its marks, so its centre is a mean and needn't be a level. Weight in a distant band can pull a mark far out, and the centre too.", "Densities of states are of both spins, and are converged to about 5%, except beside narrow peaks and in dips. Those at the Fermi level are averaged over about 0.1 eV, so beside a steep edge they take in its tail.", "The rest of the states lies in shells that aren't named, such as most elements' outer s, or in no orbital, as between the atoms. Most metals' empty p shells aren't projected on, so their neighbours' counts and shares take in part of that weight.", "These states are calculated without spin–orbit coupling, which would split In 5p."], "values": {"filled_shells": {"Ag 4d": {"electrons_per_atom": 9.8, "centre_eV": -5.18, "lower_mark_eV": -6.0, "upper_mark_eV": -4.3}, "In 5s": {"electrons_per_atom": 1.3, "centre_eV": -5.0, "lower_mark_eV": -8.6, "upper_mark_eV": -1.2}, "In 5p": {"electrons_per_atom": 1.9, "centre_eV": -3.52, "lower_mark_eV": -7.7, "upper_mark_eV": -0.6}}, "states_at_the_fermi_level_per_eV_per_atom": 0.34, "mean_states_per_eV_per_atom_in_ranges_from_the_fermi_level": {"−1.5 to 0 eV": 0.37, "−0.3 to 0 eV": 0.35, "0 to 0.3 eV": 0.35, "0 to 1.5 eV": 0.39}, "shares_at_the_fermi_level_percent": {"In 5p": 63, "In 5s": 25, "Ag 4d": 4, "the rest": 8}, "states_at_the_fermi_level_per_eV_per_atom_of_its_element": {"Ag 4d": 0.05, "In 5s": 0.12, "In 5p": 0.29}}, "structure": {"cell": {"a": 3.482, "c": 27.002}, "sites": [["Ag", "3a", 0, 0, 0], ["In", "3b", 0, 0, 0.5], ["In", "6c", 0, 0, 0.2563]], "relaxed_in": "r²SCAN", "starting_structure": "a calculated one from the Alexandria database"}, "ground_state": {"method": "r²SCAN", "program": "our DFT code", "energy_above_hull_meV_per_atom": 59, "magnetic_order": "none"}, "notes_on_the_results": {"notes": ["Within 1.5 eV of the Fermi level the density of states, per eV and atom and averaged over about 0.1 eV, is highest (0.44) at the lower end of that range. Within 1.5 eV of the Fermi level it is lowest (0.33) at −0.95 eV.", "The remaining notes are on the crystal's structure and ground state.", "Another structure of this formula, one built by analogy with a form of Ag₃In₈Ga, in space group Pm-3m, lies 52 meV per atom below the crystal."]}, "run_times": {"this_property": ["Our DFT code, r²SCAN single point with density of states (4 atoms, 12×12×12 k-mesh, 22×22×22 k-mesh for the density of states): 38 s on 16 vCPUs (Intel Xeon)."]}}